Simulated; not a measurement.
{"formula": "Y3Al4", "space_group": "Immm", "property": "electric field gradients and quadrupole couplings", "method": {"name": "r²SCAN", "program": "dft", "known_error": "In our tests on 74 crystals, none a known magnet or with a U, 83 quadrupole couplings lay typically 10% from the measured ones, but small ones can be far off, and in four salts with nearly degenerate d orbitals Fe's Mössbauer splittings were mostly 1.6 to 3 times too large."}, "notes": ["The gradients are for atoms at rest. Vzz is the tensor's principal value of largest size. A coupling is the size of eQVzz/h, for the isotope's tabulated quadrupole moment Q (Stone, IAEA, INDC(NDS)-0833, 2021). A site's number counts its element's sites in the structure's order.", "The gradients are those of the magnetic state, whose order, uneven filling of the orbitals or slight distortion can give a site a gradient or an asymmetry that the structure's symmetry forbids. Where it makes a site's atoms differ, the largest is given. An NQR line leaves out the hyperfine field of that order, which would split it.", "The remaining notes are on the crystal's structure and ground state.", "r²SCAN can give a metal moments that are too large, or that the real one lacks, and can choose the wrong order."], "caution": "Some of these results are doubtful; see the notes after them.", "values": {"sites": {"Y1": {"Vzz_1e21_V_per_m2": -3.55, "asymmetry": 0.04}, "Y2": {"Vzz_1e21_V_per_m2": -2.9, "asymmetry": 0.71}, "Al1": {"Vzz_1e21_V_per_m2": 1.98, "asymmetry": 0.25, "Vzz_axis": "along a", "isotope": "27Al", "quadrupole_coupling_size_MHz": 7.04, "highest_NQR_line_MHz": 2.09}, "Al2": {"Vzz_1e21_V_per_m2": 2.2, "asymmetry": 0.06, "Vzz_axis": "along a", "isotope": "27Al", "quadrupole_coupling_size_MHz": 7.79, "highest_NQR_line_MHz": 2.34}}}, "structure": {"cell": {"a": 3.698, "b": 4.456, "c": 19.596}, "sites": [["Y", "2a", 0, 0, 0], ["Y", "4j", 0.5, 0, 0.3061], ["Al", "4i", 0, 0, 0.4339], ["Al", "4j", 0.5, 0, 0.1388]], "relaxed_in": "r²SCAN", "starting_structure": "a calculated one from the Alexandria database"}, "ground_state": {"method": "r²SCAN", "program": "dft", "energy_above_hull_meV_per_atom": 26, "magnetic_order": "ferromagnetic", "kind_of_order_is_decided_in_this_method": false}, "notes_on_the_results": {"notes": ["By Löwdin's projections, Al1's p orbital along the axis of Vzz holds 0.77 electrons, and the two across it 0.79 each on average; Al2's p orbital along the axis of Vzz holds 0.75 electrons, and the two across it 0.83 each on average. These counts move charge from anions to cations, so they compare only between sites with like neighbours, and to about 0.03 electron. In our tests an imbalance of under 0.2 electron followed the gradient poorly.", "At Y1 and Y2, a coarser mesh of k-points may change the gradient by up to a quarter, or by 0.04 × 10²¹ V/m² where it is small.", "The remaining notes are on the crystal's structure and ground state.", "The magnetic order is undecided, since the lowest states are too close to rank with confidence."]}, "run_times": {"this_property": ["r²SCAN single point with electric field gradients, 2 runs (7 atoms, spin-polarised): 24 s (1,296 k-points) and 39 s (2,700 k-points) on 16 vCPUs (AMD EPYC).", "r²SCAN single point (7 atoms, 560 k-points, spin-polarised): 19 s on 16 vCPUs (AMD EPYC).", "Together these used 22 vCPU-minutes."]}}